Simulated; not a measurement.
{"formula": "NaCoF3", "space_group": "Cmcm", "property": "Raman spectrum", "method": {"name": "harmonic modes at Γ, from force constants by displacements in r²SCAN+U, and Raman tensors by perturbation theory in PBEsol, with Placzek's formula for a powder's areas at 532 nm and 300 K, off resonance", "program": "The DFT code, with our own scripts for the modes, their symmetries and their areas", "known_error": "In our tests on 11 magnets with a gap, ten of them with a U, half of 62 measured Raman lines were met within 1.2%, and nine in ten within 3.8%."}, "notes": ["Strongest means of largest area. Widths aren't calculated, and a narrow line may stand taller.", "At third order the DFT code takes a magnet only in a GGA without a U, whose gap is usually far too narrow, and the response may then be several times too large. So the lines' areas, the permittivity and any longitudinal frequency are unsettled, and nothing that rests on them counts as a value.", "Only a few kinds of bond are examined in naming a mode's motion, so it may also stretch others.", "Scattering by magnons is left out.", "The remaining notes are on the crystal's structure and ground state.", "A real form can lie above another if it is made at high pressure or temperature. DFT can also misrank two forms, as r²SCAN puts rutile above anatase, and hcp Co above bcc.", "In our tests on five chlorides and bromides, the gap in r²SCAN with a U was up to 1.5 eV too narrow. We have tested no fluoride, whose gap may be several eV too narrow.", "r²SCAN+U can choose the wrong magnetic order, or give one to a crystal that really has none."], "caution": "Some of these results are doubtful; see the notes after them.", "values": {"lines_allowed_by_symmetry": 12, "strongest_line_cm-1": null, "strongest_line_percent_of_area": null, "strongest_line_efficiency_1e-9_per_cm_per_sr": null, "total_efficiency_1e-9_per_cm_per_sr": null, "lines": [{"frequency_cm-1": 126, "symmetry": "B1g", "area_percent_of_strongest": null, "kinetic_energy_and_motion": "Na 67%, F 33%"}, {"frequency_cm-1": 138, "symmetry": "B3g", "area_percent_of_strongest": null, "kinetic_energy_and_motion": "F 56%, Na 44%"}, {"frequency_cm-1": 171, "symmetry": "Ag", "area_percent_of_strongest": null, "kinetic_energy_and_motion": "F 57%, Na 43%"}, {"frequency_cm-1": 206, "symmetry": "B3g", "area_percent_of_strongest": null, "kinetic_energy_and_motion": "Na 50%, F 50%"}, {"frequency_cm-1": 226, "symmetry": "Ag", "area_percent_of_strongest": null, "kinetic_energy_and_motion": "Na 51%, F 49%"}, {"frequency_cm-1": 227, "symmetry": "B1g", "area_percent_of_strongest": null, "kinetic_energy_and_motion": "F 75%, Na 25%"}, {"frequency_cm-1": 245, "symmetry": "B2g", "area_percent_of_strongest": null, "kinetic_energy_and_motion": "F 100%; stretches Co–F"}, {"frequency_cm-1": 256, "symmetry": "B1g", "area_percent_of_strongest": null, "kinetic_energy_and_motion": "F 92%; stretches Co–F"}, {"frequency_cm-1": 289, "symmetry": "Ag", "area_percent_of_strongest": null, "kinetic_energy_and_motion": "F 94%"}, {"frequency_cm-1": 344, "symmetry": "B3g", "area_percent_of_strongest": null, "kinetic_energy_and_motion": "F 97%; stretches Co–F"}, {"frequency_cm-1": 388, "symmetry": "Ag", "area_percent_of_strongest": null, "kinetic_energy_and_motion": "F 100%; stretches Co–F"}, {"frequency_cm-1": 469, "symmetry": "B3g", "area_percent_of_strongest": null, "kinetic_energy_and_motion": "F 97%; stretches Co–F"}], "optical_modes_by_where_symmetry_allows_them": {"Raman": "4Ag + 3B1g + B2g + 4B3g", "infrared": "5B1u + 5B2u + 3B3u", "neither Raman nor infrared": "2Au"}, "mean_electronic_permittivity_in_PBEsol": null}, "structure": {"cell": {"a": 3.064, "b": 9.943, "c": 7.483}, "sites": [["Na", "4c", 0, 0.2528, 0.25], ["Co", "4a", 0, 0, 0], ["F", "4c", 0, 0.9219, 0.25], ["F", "8f", 0, 0.3696, 0.5613]], "relaxed_in": "r²SCAN+U (U = 2.3 eV on Co)", "starting_structure": "a calculated one from the Materials Project"}, "ground_state": {"method": "r²SCAN+U", "program": "dft", "energy_above_hull_meV_per_atom": 15, "magnetic_order": "antiferromagnetic"}, "notes_on_the_results": {"notes": ["Those differ slightly, which adds to the error of any difference between the runs, and can by itself fail a check.", "By the unsettled areas, the line of largest area, at 388 cm⁻¹ and of symmetry Ag, has an efficiency of 9158 × 10⁻⁹ per cm and steradian, and 66% of the area of all the lines. Together, they have 13792 × 10⁻⁹ per cm and steradian.", "In the vibration at 388 cm⁻¹, with the largest move of an atom taken as 0.1 Å, the first-order changes of length include +0.02 to +0.07 Å for Co–F (2.03 to 2.06 Å long, and changing most at 2.06) and −0.06 to −0.02 Å for Na–F (2.27 to 2.60 Å long, and changing most at 2.41).", "For the three strongest lines by the unsettled areas, the sites with at least 15% of the kinetic energy are: F2 (92%) in the Ag line at 388 cm⁻¹; Na (51%) and F2 (44%) in the Ag line at 226 cm⁻¹; Na (43%), F1 (29%) and F2 (28%) in the Ag line at 171 cm⁻¹. An element's sites are numbered in the structure's order.", "With a least direct gap of only 0.36 eV in PBEsol, the Raman strengths are rough, and in our test a gap of 1.2 eV gave ZnO the wrong strongest line. They grow fast as a gap narrows, so any error in the gap shows in them, and a laser of 2.33 eV that is near the real gap, or above it, gives other strengths, by resonance.", "A separate calculation of its harmonic spectrum, by frozen waves, found no imaginary mode at its own wavevectors.", "The remaining notes are on the crystal's structure and ground state.", "The crystal lies 15 meV per atom above another structure of this formula, a measured one (COD 1546379) in space group Pnma."]}, "run_times": {"this_property": ["r²SCAN+U finite-difference Γ-point phonons with their ground state (10 atoms, 96 k-points, spin-polarised): 3.2 min on 16 vCPUs (Intel Xeon).", "PBEsol single point (10 atoms, 96 k-points, spin-polarised): 10 s on 4 vCPUs (Intel Xeon).", "PBEsol DFPT Raman tensors and χ⁽²⁾ with their ground state (10 atoms, 192 k-points, 400-point k-mesh for the field's response in a reduced basis, spin-polarised): 24 min on 16 vCPUs (Intel Xeon).", "PBEsol single point, 2 runs (10 atoms, spin-polarised): 15 s (96 k-points) and 55 s (400 k-points) on 4 vCPUs (Intel Xeon).", "PBEsol single point with band energies, 2 runs (10 atoms, 400 k-points, spin-polarised): 19 s (bands at 46 k-points) and 22 s (bands at 278 k-points) on 16 vCPUs (Intel Xeon).", "Together these used 7.6 vCPU-hours."]}}